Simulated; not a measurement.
{"formula": "La5Ge3", "space_group": "P6_3/mcm", "property": "relaxed structure and ground state", "method": {"name": "BEEF-vdW", "program": "VASP 6.6.1", "in_general": "The crystal is relaxed with density functional theory in VASP, a plane-wave PAW code, using BEEF-vdW, a nonlocal van der Waals functional that was trained on molecules, solids and surfaces, with spin. DFT starts from a learned potential's guess (PET-MAD or PET-OMat) where that lies near the starting structure, and from the starting structure too where the guess goes far. A few collinear magnetic orders are tried wherever a moment survives, and the relaxation keeps the starting symmetry unless such an order lowers it. All this is at 0 K, for perfectly ordered crystals, without zero-point energy, spin–orbit coupling or a Hubbard U. VASP gives the energies, forces and stresses, and our own optimiser moves the atoms and the cell, with the stress corrected for the finite cutoff."}, "structure": {"cell": {"a": 9.056, "c": 6.938}, "sites": [["La", "4d", "1/3", "2/3", 0], ["La", "6g", 0.2458, 0, 0.25], ["Ge", "6g", 0.6067, 0, 0.25]], "relaxed_in": "BEEF-vdW", "starting_structure": "a calculated one from the Materials Project", "before_relaxation": {"space_group": "P6_3/mcm", "cell": {"a": 9.016, "c": 6.963}, "sites": [["La", "4d", "1/3", "2/3", 0], ["La", "6g", 0.2494, 0, 0.25], ["Ge", "6g", 0.6082, 0, 0.25]]}}, "values": {"volume_Å3_per_atom": 30.79, "density_g_per_cm3": 6.15, "formation_energy_eV_per_atom": -0.692, "band_gap_eV": 0.0, "magnetic_order": "none"}, "notes_on_the_results": {"notes": ["Relaxed La₅Ge₃: space group P6_3/mcm, 16 atoms in the primitive cell, 30.79 Å³ per atom, 6.15 g/cm³", "Neighbours: La1 has 6 Ge at 3.28 Å and 8 La (2 at 3.47 and 6 at 3.89 Å). La2 has 5 Ge (2 at 3.12, 1 at 3.27 and 2 at 3.72 Å) and 6 La (2 at 3.86 and 4 at 3.89 Å). Ge has 9 La (7 at 3.12 to 3.28 and 2 at 3.72 Å). The shortest Ge–Ge distance is 3.97 Å.", "Formation energy: −0.692 eV per atom, from double hcp La (space group P6_3/mmc) and Ge (space group Fd-3m).", "Magnetism: no moments. No lower state came from starting with parallel or opposed spins. The first, coarse run had moments, which died in the relaxation.", "Band gap (BEEF-vdW): none, so it is a metal. The density of states at the Fermi level, averaged over about 0.1 eV, is 1.24 per eV per atom."]}, "run_times": {"this_calculation": ["VASP, BEEF-vdW single point, 10 runs: from 1.7 min (16 atoms, 80 k-points, light settings) to 14 min (16 atoms, 80 k-points, spin-polarised, light settings) on 32 vCPUs, summing to 71 min.", "The learned potential PET-OMat, finite-difference Hessian to precondition DFT's relaxation (16 atoms): 9 s on 4 vCPUs (AMD EPYC).", "VASP, BEEF-vdW relaxation (16 atoms, 80 k-points, spin-polarised, 4 steps): 22 min on 32 vCPUs (AMD EPYC).", "VASP, BEEF-vdW single point with band energies (16 atoms, 150 k-points, bands at 35 k-points): 15 min on 32 vCPUs (AMD EPYC).", "Together these used 58 vCPU-hours."]}}